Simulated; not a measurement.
{"formula": "Sr2HgO2I2", "space_group": "C2/m", "property": "electric field gradients and quadrupole couplings", "method": {"name": "r²SCAN+rVV10", "program": "dft", "known_error": "These runs use's own PAW data, which differ from the ground state's."}, "notes": ["The gradients are for atoms at rest. Vzz is the tensor's principal value of largest size. A coupling is the size of eQVzz/h, for the isotope's tabulated quadrupole moment Q (Stone, IAEA, INDC(NDS)-0833, 2021).", "Spin–orbit coupling is left out, which can move the gradients at and beside Hg and I. In our tests it moved some heavy elements' by next to nothing, and Bi's in Bi₂Se₃ by over half.", "We haven't compared a gradient at Hg with measurement, so the known error doesn't cover it.", "The remaining notes are on the crystal's structure and ground state.", "The gap in r²SCAN+rVV10 is typically 20 to 30% too narrow, by our tests.", "With spin–orbit coupling a gap in r²SCAN+rVV10 is usually too narrow, so it needn't be nearer the real one than the gap without."], "caution": "Some of these results are doubtful; see the notes after them.", "structure": {"cell": {"a": 12.119, "b": 4.182, "c": 8.543, "beta": 123.5}, "sites": [["Sr", "4i", 0.1981, 0, 0.7845], ["Hg", "2a", 0, 0, 0], ["O", "4i", 0.1875, 0, 0.0653], ["I", "4i", 0.421, 0, 0.6359]], "relaxed_in": "r²SCAN+rVV10", "starting_structure": "a calculated one from the Alexandria database"}, "values": {"sites": {"Sr": {"Vzz_1e21_V_per_m2": 6.63, "asymmetry": 0.97, "isotope": "87Sr", "quadrupole_coupling_size_MHz": 48.9, "highest_NQR_line_MHz": 7.49}, "Hg": {"Vzz_1e21_V_per_m2": -64.9, "asymmetry": 0.15, "Vzz_axis": "towards a neighbouring O", "isotope": "201Hg", "quadrupole_coupling_size_MHz": 607, "highest_NQR_line_MHz": 305}, "O": {"Vzz_1e21_V_per_m2": 12.4, "asymmetry": 0.01, "isotope": "17O", "quadrupole_coupling_size_MHz": 7.68, "highest_NQR_line_MHz": 2.3}, "I": {"Vzz_1e21_V_per_m2": 5.85, "asymmetry": 0.18, "isotope": "127I", "quadrupole_coupling_size_MHz": 97.3, "highest_NQR_line_MHz": 29.0}}}, "ground_state": {"method": "r²SCAN+rVV10", "program": "dft", "energy_above_hull_meV_per_atom": 0, "magnetic_order": "none"}, "notes_on_the_results": {"notes": ["Where the asymmetry is near 1, Vzz's sign and axis say little."]}, "run_times": {"this_property": ["r²SCAN+rVV10 single point with electric field gradients (7 atoms, 225 k-points): 33 s on 4 vCPUs (Intel Xeon)."]}}